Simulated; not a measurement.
{"formula": "Ba3SmIr2O9", "space_group": "P6_3/mmc", "property": "band gap", "method": {"name": "HSE06, without phonons or spin–orbit coupling", "program": "our DFT code", "known_error": "In our tests HSE06 and r²SCAN disagreed on which magnets are half-metals, as on Co₂MnSi and Co₂FeSi, and we have no test of one spin's gap against measurement."}, "notes": ["HSE06 exaggerates a metal's splitting of the spins, and can make a half-metal of one that really has no such gap, or no moments.", "The calculation keeps the crystal's symmetry, so it could miss a gap that needs orbitals or charges to order, or atoms to pair.", "Spin–orbit coupling, which is left out, can open a gap in a partly filled 4d or 5d shell.", "An atomic sphere holds only a third to three quarters of a 4d or 5d ion's spin.", "The remaining notes are on the crystal's structure and ground state.", "Sm is calculated as trivalent, with its 4f electrons held in the core, so their moment and levels are left out. Its PAW file is pslibrary's, regenerated with an added f projector that was set by agreement with VASP.", "Without a U, r²SCAN can turn an insulating oxide or halide with moments into a metal.", "The ground state's values with spin–orbit coupling are our DFT code's without it, plus the changes that VASP finds in r²SCAN, since our DFT code can't add it with our PAW files that hold 4f electrons in the core.", "r²SCAN can give a metal moments that are too large, or that the real one lacks, and can choose the wrong order."], "caution": "The crystal's structure or ground state is in some doubt; see the notes after the results.", "values": {"band_gap_eV": 0.0, "gap_of_one_spin_eV": 1.39, "sizes_of_the_largest_moments_within_atomic_spheres_μB": {"Ir": 0.19}}, "structure": {"cell": {"a": 5.925, "c": 14.725}, "sites": [["Ba", "2b", 0, 0, 0.25], ["Ba", "4f", "1/3", "2/3", 0.0962], ["Sm", "2a", 0, 0, 0], ["Ir", "4f", "1/3", "2/3", 0.666], ["O", "6h", 0.5086, 0.0172, 0.25], ["O", "12k", 0.1783, 0.3566, 0.5898]], "relaxed_in": "r²SCAN", "starting_structure": "a calculated one from the Materials Project"}, "ground_state": {"method": "r²SCAN", "program": "our DFT code", "energy_above_hull_meV_per_atom": 0, "band_gap_eV": 0.0, "band_gap_with_spin_orbit_eV": 0.0, "magnetic_order_without_4f_moments": "ferromagnetic", "kind_of_order_is_decided_in_this_method": false}, "notes_on_the_results": {"notes": ["It is a half-metal in HSE06: the majority spin has a gap of 1.39 eV, with the Fermi level about 0.4 eV above the gap's lower edge.", "In r²SCAN it isn't a half-metal.", "The remaining notes are on the crystal's structure and ground state.", "The magnetic order is undecided, since the lowest states are too close to rank with confidence."]}, "run_times": {"this_property": ["Our DFT code, HSE06 single point with band energies (30 atoms, 50 k-points, bands at 8 k-points, spin-polarised): 14 min on 32 vCPUs (AMD EPYC).", "Our DFT code, PBEsol+U single point (30 atoms, 9 k-points, spin-polarised): 96 s on 4 vCPUs (AMD EPYC).", "Our DFT code, HSE06 single point (30 atoms, 50 k-points, spin-polarised): 5.8 min on 16 vCPUs (AMD EPYC).", "Together these used 8.9 vCPU-hours."]}}